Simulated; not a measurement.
{"fragment": "Si3H8", "formula": "Si3H8", "covered_by": "iPr-amd*, 2 in the cell, or 1.3 a nm²", "abbreviations": {"iPr-amd": "N,N'-diisopropylacetamidinate, C8H17N2"}, "face": "CoSi₂(111)", "about": "Part of a network of reactions for the thermal atomic layer deposition of CoSi2 on itself. The slab was cut from the crystal at rev-vdW-DF2's lattice (a = 5.349 Å), and is 10.7 Å thick, with its lowest 50% of atoms held and Si outermost. In rev-vdW-DF2 it had the lowest surface energy of 18 endings of 9 low-index faces that aren't polar, each in its smallest cell, at chemical potentials midway between those of the film's equilibria with its two neighbouring solids. In rev-vdW-DF2's tests of this slab with Cl, CO and an adatom, a finer k-mesh than the energies' moved an energy of adsorption by up to 0.02 eV (1.6%), a wider cell (where the site was the same) by 0.01 eV (1.2%), and more held layers by 0.09 eV (7.5%), where the percentages are of those energies' mean size.", "method": "Plane-wave PAW DFT in our DFT code. rev-vdW-DF2 made the structures and vibrations, from starts that learned potentials proposed, and r²SCAN+rVV10, optB88-vdW and RPBE are single points on those structures. optB88-vdW is close kin to rev-vdW-DF2, so their agreement shows little. RPBE has no dispersion, so it binds large fragments too weakly, to the slab and to each other. A star marks what is adsorbed. Energies are electronic, with no zero-point energy unless they say so. PET-MAD ran with D3 dispersion. The slab is Co48Si96, with its lowest 72 atoms held, in a cell of 1.49 nm² by 32.5 Å, with a dipole correction. Its k-mesh is 2×2 shifted for structures and 3×3 shifted for energies, which are extrapolated from a Gaussian smearing of 0.2 eV. Each energy had a search for lower electronic states. rev-vdW-DF2's also tested for a magnet, and the other methods have spin only where it found one. In a bond or a structure the slab's atoms are marked (s) and the layer's (l), and z is from the slab's highest atom under the layer alone. Atoms count as bonded within 1.22 times the sum of their covalent radii plus 0.1 Å, and hollows of different stacking aren't told apart. Wavenumbers are with the slab held still, so by the reduced mass the stretch of a bond to one of its atoms is too low, by up to about half where that atom is much the lighter. The layer is held still too, so the stretch of a heavy atom's bond to one of its light atoms can be several times too low. The layer's copies are spectators, and whatever the equation names is added to them. Every structure has that same count, which stay whole on the slab but are arranged anew, and its energy is taken against the layer alone, as its own search arranged it, which needn't be the lowest way. What is added can squeeze the spectators into the rest of a small cell, which can cost more than on a wide face at this coverage. Only a metal atom that is added, bare or in a complex, may bond to spectators, and not if one of its ligands is their like. Any other bond to one counts as another species, and so as another step. Whether such a layer would form, or last at a process's temperature, isn't tested here.", "the_layer_alone_in_rev-vdW-DF2": {"copies_by_their_bonds": {"N to 1 Co; N to 1 Si": 2}}, "known_errors": ["Against 9 binding energies of H, O and small molecules on Ru, Rh and Ir, derived from measurements, the mean absolute error was 0.33 eV (29% of the mean size) in rev-vdW-DF2, 0.49 (43%) in r²SCAN+rVV10, 0.33 (29%) in optB88-vdW and 0.29 (25%) in RPBE. In rev-vdW-DF2, all of them were too strong. RPBE's error is mostly that of NH₃ and two alkanes, which it binds too weakly or not at all. In rev-vdW-DF2, 7 differences between them of over 0.2 eV (0.61 on average) were 25% off, and 100% had the right sign. So rev-vdW-DF2 missed our pass mark (0.2 eV and 25%, with differences under 50% off and 85% right in sign). Trends between faces are barely tested. No measured case had a halogen, a precursor or a large ligand, or was on Mo or a compound.", "That check is of clean faces. Among spectators only two values were checked, water's binding among O on Ru and CO's barrier to burning among O on Rh (with 0.44 of a layer, against the measured 0.5), and the mean absolute error was 0.18 eV (20% of the mean size) in rev-vdW-DF2, 0.33 (37%) in r²SCAN+rVV10, 0.18 (21%) in optB88-vdW and 0.27 (30%) in RPBE. These are too few for a pass.", "A lower arrangement may exist. A fragment that is no step's reactant has seldom had such a start.", "Of 161 random states and tops on covered faces, a search twice as long from another seed found one lower by over 0.1 eV for 29 (18%), by 1.12 eV at most, and only a higher one for 25. It found one for 1 of the 2 that had none.", "In 14 random cases with no spin in the narrower cells, VASP's r²SCAN+rVV10 gave the saddles' heights over their two ends within 0.008 eV of this program's on average (1.0% of their mean size), and 0.04 eV at worst."], "search": "The learned potential PET-MAD relaxed 56 starts, and then 48 changes to the lowest. The starts brought the free molecule down onto the layer or into a hole in it, or took its poses from the clean face, so a lower form may lie behind a barrier. Another learned potential relaxed the lowest again. DFT relaxed 4 of the proposed structures.", "reaction": "Si3H8(g) → Si3H8*", "its_energy_eV": {"covered": {"rev-vdW-DF2": -0.4, "r²SCAN+rVV10": -0.39, "optB88-vdW": -0.56, "RPBE": 0.22, "range": "0.78 eV, 199% of their mean size (0.17 eV without RPBE)", "signs": "differ, but only by RPBE's"}, "clean": {"rev-vdW-DF2": -0.52, "r²SCAN+rVV10": -0.5, "optB88-vdW": -0.63, "RPBE": 0.28}}, "rise_from_the_clean_face_eV": {"rev-vdW-DF2": 0.12, "r²SCAN+rVV10": 0.11, "optB88-vdW": 0.07, "RPBE": -0.06, "range": "0.18 eV, of values near zero (0.05 eV without RPBE)", "signs": "differ, but only by RPBE's"}, "in_rev-vdW-DF2": {"bonded": "it lies clear of the slab", "bonded_on_the_clean_face": "no bond to the slab", "bonds_to_the_slab_Å": "none, and the nearest contact is 4.00 Å", "own_bonds_Å": {"Si1–H2": 1.49, "Si1–H3": 1.5, "Si1–H4": 1.5, "Si1–Si5": 2.35, "Si5–H6": 1.5, "Si5–H7": 1.5, "Si5–Si8": 2.35, "Si8–H9": 1.49, "Si8–H10": 1.5, "Si8–H11": 1.49}, "bader_charge_e": 0.01, "bader_charges_e": {"Si1": 1.91, "Si5": 1.31, "Si8": 1.93}, "work_function_eV": {"the_layer_alone": 3.42, "with_it": 3.55}, "wavenumbers_cm-1": "29 37 43 50 59 79 113 135 166 326 384 410 416 447 551 576 677 679 843 857 896 915 917 922 925 2123 2136 2139 2145 2150 2155 2156 2160", "to_the_nearest_spectators_Å": ["Si1–H(l) 3.11", "Si8–H(l) 3.39"], "structure_Å": "Si1 0.00 0.00 6.36; H2 -1.39 -0.27 5.88; H3 0.21 1.48 6.35; H4 0.11 -0.48 7.77; Si5 1.66 -1.08 5.09; H6 1.52 -2.55 5.29; H7 1.54 -0.78 3.63; Si8 3.71 -0.33 5.94; H9 3.90 1.12 5.61; H10 3.70 -0.47 7.43; H11 4.88 -1.10 5.41; H(l) -0.38 0.81 3.38; H(l) 6.41 0.69 4.15"}, "notes": ["Some of the clean face's values are from a cell of another width."], "run_times": ["a search for a fragment's layers with the learned potential PET-MAD (279 atoms): 5,493 s on 16 vCPUs (AMD EPYC).", "anneals by molecular dynamics, and relaxations with a learned potential, and not DFT (198 atoms): 154 s on one shared H100.", "relaxations with a learned potential, and not DFT, 2 runs (198 to 209 atoms): 1 to 2 s each on one shared H100.", "rev-vdW-DF2 relaxation of a slab in our DFT code, 8 runs (198 to 209 atoms): 214 to 996 s each on 16 vCPUs (AMD EPYC, Intel Xeon).", "rev-vdW-DF2 single point on a slab in our DFT code, with a search for lower electronic states, 2 runs (198 atoms): 123 to 1,160 s each on 16 vCPUs (AMD EPYC, Intel Xeon).", "a search for a fragment's poses with the learned potential PET-MAD (155 atoms): 873 s on 16 vCPUs (AMD EPYC).", "a search for a fragment's poses among spectators with the learned potential PET-MAD (209 atoms): 1,231 s on 16 vCPUs (AMD EPYC).", "r²SCAN+rVV10 single point on a slab in our DFT code, with a search for lower electronic states (198 atoms): 424 s on 16 vCPUs (AMD EPYC).", "optB88-vdW single point on a slab in our DFT code, with a search for lower electronic states (198 atoms): 116 s on 16 vCPUs (AMD EPYC).", "RPBE single point on a slab in our DFT code, with a search for lower electronic states (198 atoms): 100 s on 16 vCPUs (AMD EPYC).", "rev-vdW-DF2 single point on a slab in our DFT code, with a search for lower electronic states (209 atoms): 546 s on 32 vCPUs (Intel Xeon).", "rev-vdW-DF2 force constants of an adsorbate by finite differences in our DFT code, 2 runs (209 atoms): 925 to 1,320 s each on 16 vCPUs (AMD EPYC, Intel Xeon).", "r²SCAN+rVV10 single point on a slab in our DFT code, with a search for lower electronic states (209 atoms): 304 s on 32 vCPUs (Intel Xeon).", "optB88-vdW single point on a slab in our DFT code, with a search for lower electronic states (209 atoms): 141 s on 32 vCPUs (Intel Xeon).", "RPBE single point on a slab in our DFT code, with a search for lower electronic states (209 atoms): 52 s on 32 vCPUs (AMD EPYC)."]}